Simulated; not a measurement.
{"formula": "C18H8F2S2", "space_group": "P2_1/c", "property": "band gap", "method": {"name": "HSE06, without phonons or spin–orbit coupling, but for the values that name the coupling", "program": "dft", "known_error": ""}, "values": {"band_gap_eV": 3.16, "gap_type": "direct", "valence_top_at": "Γ", "conduction_bottom_at": "Γ", "least_direct_gap_eV": 3.16, "band_gap_with_spin_orbit_eV": 3.16}, "structure": {"cell": {"a": 7.718, "b": 3.834, "c": 21.45, "beta": 92.35}, "sites": [["C", "4e", 0.0619, 0.0988, 0.4432], ["C", "4e", 0.0948, 0.6113, 0.646], ["C", "4e", 0.1138, 0.6666, 0.0441], ["C", "4e", 0.1552, 0.041, 0.2015], ["C", "4e", 0.1717, 0.5639, 0.9865], ["C", "4e", 0.2046, 0.6647, 0.5959], ["C", "4e", 0.3271, 0.1467, 0.2067], ["C", "4e", 0.3773, 0.5546, 0.602], ["C", "4e", 0.4366, 0.1025, 0.157], ["H", "4e", 0.0701, 0.0761, 0.2399], ["H", "4e", 0.3763, 0.2668, 0.2496], ["H", "4e", 0.4635, 0.5923, 0.564], ["H", "4e", 0.4303, 0.6926, 0.3386], ["S", "4e", 0.1167, 0.2417, 0.3697], ["F", "4e", 0.3373, 0.6225, 0.972]], "relaxed_in": "r²SCAN+rVV10", "starting_structure": "a measured one from the Crystallography Open Database"}, "ground_state": {"method": "r²SCAN+rVV10", "program": "dft", "energy_above_hull_meV_per_atom": 198, "band_gap_eV": 2.54, "magnetic_order": "none"}, "notes_on_the_results": {"notes": ["Spin–orbit coupling doesn't change the gap in r²SCAN on this structure, and so is taken not to change HSE06's."]}, "run_times": {"this_property": ["HSE06 single point with band energies (60 atoms, 18 k-points, bands at 6 k-points): 65 s on 32 vCPUs (Intel Xeon).", "r²SCAN single point, 2 runs (60 atoms): 12 s (18 k-points) and 12 s (64 k-points) on 16 vCPUs.", "r²SCAN single point with band energies, 2 runs (60 atoms, 18 k-points): 24 s (bands at 5 k-points) and 35 s (bands at 60 k-points) on 16 vCPUs (Intel Xeon).", "r²SCAN+SOC single point with band energies (60 atoms, 18 k-points, with a search for the band edges over many further k-points): 40 s on 16 vCPUs (Intel Xeon).", "Together these used 67 vCPU-minutes.", "Of these, the runs added for a study of the band edges with spin–orbit coupling (methods run: r²SCAN, r²SCAN+SOC) used 33 vCPU-minutes.", "A calculation may also rest on runs that weren't added for it."]}}